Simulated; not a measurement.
{"formula": "Cu4TiS4", "space_group": "I-42m", "property": "Raman spectrum", "method": {"name": "harmonic modes at Γ, from force constants, Born charges and Raman tensors by perturbation theory in r²SCAN, with Placzek's formula for a powder's areas at 532 nm and 300 K, off resonance", "program": "The DFT code, with our own scripts for the modes, their symmetries and their areas", "known_error": "In our tests on 40 insulators, half of 110 measured Raman lines were met within 1.4%, and nine in ten within 7%; the line of largest area was the one that is measured strongest in 8 of 10 crystals (whose spectra we took from memory), and no efficiency was set against a measured one."}, "notes": ["Strongest means of largest area. Widths aren't calculated, and a narrow line may stand taller.", "Only a few kinds of bond are examined in naming a mode's motion, so it may also stretch others.", "The remaining notes are on the crystal's structure and ground state.", "r²SCAN puts Cu's and Ag's filled d levels too high, so such a compound's gap is typically 0.6 to 1.1 eV too narrow, and can close."], "caution": "Some of these results are doubtful; see the notes after them.", "values": {"lines_allowed_by_symmetry": 15, "strongest_line_cm-1": 406, "strongest_line_percent_of_area": 42, "strongest_line_efficiency_1e-9_per_cm_per_sr": 8100, "total_efficiency_1e-9_per_cm_per_sr": 20000, "lines": [{"frequency_cm-1": 79, "symmetry": "E", "area_percent_of_strongest": 1, "kinetic_energy_and_motion": "Cu 86%"}, {"frequency_cm-1": 117, "symmetry": "E", "area_percent_of_strongest": 44, "kinetic_energy_and_motion": "Cu 96%"}, {"frequency_cm-1": 125, "symmetry": "A1", "area_percent_of_strongest": 9, "kinetic_energy_and_motion": "Cu 95%"}, {"frequency_cm-1": 126, "symmetry": "B2", "area_percent_of_strongest": "<1", "kinetic_energy_and_motion": "Cu 91%"}, {"frequency_cm-1": 133, "symmetry": "E", "area_percent_of_strongest": 7, "kinetic_energy_and_motion": "Cu 87%"}, {"frequency_cm-1": 199, "symmetry": "B2", "area_percent_of_strongest": 27, "kinetic_energy_and_motion": "Cu 42%, S 31%, Ti 27%; stretches Cu–S"}, {"frequency_cm-1": 215, "symmetry": "E", "area_percent_of_strongest": 29, "kinetic_energy_and_motion": "Cu 48%, S 28%, Ti 23%"}, {"frequency_cm-1": 241, "symmetry": "E", "area_percent_of_strongest": "<1", "kinetic_energy_and_motion": "S 87%; stretches Cu–S"}, {"frequency_cm-1": 256, "symmetry": "B2", "area_percent_of_strongest": 1, "kinetic_energy_and_motion": "S 78%, Ti 16%; stretches Cu–S"}, {"frequency_cm-1": 257, "symmetry": "E", "area_percent_of_strongest": 2, "kinetic_energy_and_motion": "S 79%; stretches Cu–S"}, {"frequency_cm-1": 267, "symmetry": "B1", "area_percent_of_strongest": 7, "kinetic_energy_and_motion": "S 100%; stretches Cu–S"}, {"frequency_cm-1": 270, "symmetry": "A1", "area_percent_of_strongest": 10, "kinetic_energy_and_motion": "S 96%; stretches Cu–S"}, {"frequency_cm-1": 406, "symmetry": "A1", "area_percent_of_strongest": 100, "kinetic_energy_and_motion": "S 99%; stretches Cu–S and Ti–S"}, {"frequency_cm-1": 439, "symmetry": "B2", "area_percent_of_strongest": "<1", "kinetic_energy_and_motion": "S 60%, Ti 39%; stretches Ti–S"}, {"frequency_cm-1": 440, "symmetry": "E", "area_percent_of_strongest": 2, "kinetic_energy_and_motion": "S 56%, Ti 41%; stretches Ti–S"}], "optical_modes_by_where_symmetry_allows_them": {"Raman": "3A1 + B1", "Raman and infrared": "4B2 + 7E", "neither Raman nor infrared": "2A2"}, "mean_electronic_permittivity": 9.14}, "structure": {"cell": {"a": 5.414, "c": 10.552}, "sites": [["Cu", "4c", 0, 0.5, 0], ["Cu", "4e", 0, 0, 0.2585], ["Ti", "2a", 0, 0, 0], ["S", "8i", 0.2442, 0.2442, 0.1253]], "relaxed_in": "r²SCAN", "starting_structure": "a calculated one from the Materials Project"}, "ground_state": {"method": "r²SCAN", "program": "dft", "energy_above_hull_meV_per_atom": 0, "magnetic_order": "none"}, "notes_on_the_results": {"notes": ["In the vibration at 406 cm⁻¹, with the largest move of an atom taken as 0.1 Å, the first-order changes of length include +0.10 Å for Ti–S (2.29 Å long) and −0.10 to +0.03 Å for Cu–S (2.31 to 2.34 Å long, and changing most at 2.31).", "For the three strongest lines, the sites with at least 15% of the kinetic energy are: S (99%) in the A1 line at 406 cm⁻¹; Cu2 (83%) in the E line at 117 cm⁻¹; Cu1 (42%), S (28%) and Ti (23%) in the E line at 215 cm⁻¹. An element's sites are numbered in the structure's order.", "With a least direct gap of only 1.88 eV in r²SCAN, the Raman strengths are rough, and in our test a gap of 1.2 eV gave ZnO the wrong strongest line. They grow fast as a gap narrows, so any error in the gap shows in them, and a laser of 2.33 eV that is near the real gap, or above it, gives other strengths, by resonance.", "Polar modes are given at their transverse frequencies, with only the Raman area that is scattered within about 15 cm⁻¹ of those. Their longitudinal and oblique waves scatter at other frequencies, up to 455 cm⁻¹, and are left out of the lines, the total and the shares.", "A separate calculation of its harmonic spectrum, by frozen waves, found no imaginary mode at its own wavevectors."]}, "run_times": {"this_property": ["r²SCAN DFPT Γ-point phonons, permittivity and Born charges with their ground state (9 atoms, 5×5×5 k-mesh, further k-points of its own for the field's response): 2.6 min on 4 vCPUs (Intel Xeon Platinum 8259CL).", "r²SCAN DFPT Raman tensors and χ⁽²⁾ with their ground state (9 atoms, 5×5×5 k-mesh, further k-points of its own for the field's response): 59 s on 16 vCPUs (AMD EPYC).", "Together these used 26 vCPU-minutes."]}}